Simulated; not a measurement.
{"property": "binding energies and charge levels of a defect pair", "host": "silicon", "formula": "Si", "space_group": "Fd-3m", "defect": "Pt on a site of Si next to S on a site of Si", "symbol": "Pt_Si–S_Si", "method": "The defects' values and the gaps are calculated by DFT, and not measured. The main ones are the hybrid HSE06's, with r²SCAN's beside them where those were obtained. The program is the DFT code, a plane-wave PAW code, at 420 eV, with one mean-value k-point in each supercell. In every functional the cell is held at r²SCAN's lattice, and the host's sites and the distances between them are r²SCAN's. At each charge r²SCAN relaxed many starts in the small cell (sites, bonds made or broken, spins and random moves), and the best of those in the main cell. HSE06 then relaxed the best few at the charges that might be stable, with further starts where a carrier might settle on one atom. In the main cell the lowest states' energies add r²SCAN's change from that k-point to a 2×2×2 mesh. Charged cells have Kumagai and Oba's correction (Phys. Rev. B 89, 195205), by our own code, with the static permittivity. Band edges are the perfect crystal's in the same functional, a hybrid's from a coarse mesh plus r²SCAN's change to a fine one, and they aren't shifted to the measured gap. As a check of the size, r²SCAN's lowest structures were relaxed again in the large cell. There is no spin–orbit coupling, dispersion term or vibrational energy. Each run's spin is collinear and fixed. Open shells with no net spin were tried only on dangling bonds in a covalent crystal, or where some moments had turned over by themselves. Holes on separate anions were mostly tried only with parallel spins, so their net spin is undecided.", "known_error": "Against 60 measured levels of pairs, most of them in Si and none a deep one in an oxide, this method's HSE06 missed by 0.09 eV on average and by at most 0.42, so close levels or spins may be in the wrong order, and 14 of the 60 came out metastable or at or beyond a band's edge. Against 18 measured binding energies HSE06 missed by 0.21 eV on average and by at most 0.74, nearly always binding too strongly. Other functionals' values weren't checked against measurements. Levels in wide-gap oxides and nitrides are probably less sure, since they move with the share of exact exchange. The large cell moved about 95% of r²SCAN's levels and bindings by 0.09 eV or less, though it tends to move a layered host's further. Searching 61 defects again, with three times the random moves, found a lower state in HSE06 for 5 of them, by 0.2 to 0.5 eV, and at 7 of 183 stable charges.", "definitions": "The two parts are nearest neighbours of their kinds of site, and an interstitial lies beside its partner or on an atom beside it. A binding energy is the separate parts' energy less the pair's, so it's positive where they attract. At a fixed charge the parts share it in the cheapest way that their counted states allow, which may leave a hole (h⁺) or an electron (e⁻) to the crystal. At a given Fermi level each has its own stable charge, and electrons come and go at that level. A neutral defect is the lowest of its neutral state and its charged ones with their carriers given to the crystal, at the band's edge or self-trapped. Each charge has the lowest sites, shape and spin that were found for it, so a level may join states on unlike sites. Levels are thermodynamic. Stable charges, structures and unlabelled values are HSE06's. A level at or just beyond an edge is of a localised state, and may lie inside the real gap, above all where HSE06's is too narrow. Another functional's values are for the same charges, from its own valence band, and may lie outside its own gap. They're left out where no such state was obtained in it, or its lowest isn't counted. A state isn't counted if a carrier has over 30% of its weight spread on the far half of the atoms, so shallow, hydrogen-like levels are missing, and such a donor or acceptor shows as charged across the gap. Nor is one in which the host breaks down at an extreme charge, by joining its anions with more holes than the parts bring or by further atoms leaving their sites, though most that have a milder charge's shape do count, as do most pairs with v_O at +2. Such states weren't searched in full. A state's energy is its cell's less the perfect cell's, with its electrons exchanged at the valence band's top and no reservoir for its atoms. Its nearest atoms are in Å from its middle. An atom's moment is the spin in its share of the cell, which can be a neighbour's dangling bond's. A small v is a vacancy.", "notes_with_values_in_HSE06_unless_they_name_another_method": ["Some of these results are doubtful; see the notes after them."], "band_gap_eV": {"HSE06": 1.14, "r2SCAN": 0.77}, "binding_energies": {"at_fixed_charge": [{"reaction": "Pt_Si(0) + S_Si(+2) → Pt_Si–S_Si(+2)", "binding_eV": {"HSE06": 1.28, "r2SCAN": 1.23, "r2SCAN_in_the_large_cell": 1.24}}, {"reaction": "Pt_Si(0) + S_Si(+1) → Pt_Si–S_Si(+1)", "binding_eV": {"HSE06": 1.53, "r2SCAN": 1.33, "r2SCAN_in_the_large_cell": 1.3}}, {"reaction": "Pt_Si(-1) + S_Si(+1) → Pt_Si–S_Si(0)", "binding_eV": {"HSE06": 1.69, "r2SCAN": 1.46, "r2SCAN_in_the_large_cell": 1.45}}, {"reaction": "Pt_Si(-1) + S_Si(0) + e⁻ → Pt_Si–S_Si(-2)", "binding_eV": {"HSE06": 1.68}}], "by_fermi_level_in_HSE06": [{"fermi_level": "the valence band's top", "reaction": "Pt_Si(+2) + S_Si(+2) + 2 e⁻ → Pt_Si–S_Si(+2)", "binding_eV": {"HSE06": 0.84}}, {"fermi_level": "mid-gap", "reaction": "Pt_Si(0) + S_Si(+1) → Pt_Si–S_Si(+1)", "binding_eV": {"HSE06": 1.53}}, {"fermi_level": "the conduction band's bottom", "reaction": "Pt_Si(-1) + S_Si(0) + e⁻ → Pt_Si–S_Si(-2)", "binding_eV": {"HSE06": 1.68}}], "between_neutral_defects_in_HSE06": {"binding_eV": {"HSE06": 1.75}, "with_their_carriers_in_the_crystal": []}}, "stable_charges_in_HSE06": [2, 1, 0, -2], "charge_transition_levels": [{"transition": "(+2/+1)", "above_valence_band_eV": {"HSE06": 0.28, "r2SCAN": 0.13, "r2SCAN_in_the_large_cell": 0.17}, "below_conduction_band_in_HSE06_eV": 0.86}, {"transition": "(+1/0)", "above_valence_band_eV": {"HSE06": 0.69, "r2SCAN": 0.49, "r2SCAN_in_the_large_cell": 0.51}, "below_conduction_band_in_HSE06_eV": 0.46}, {"transition": "(0/-2)", "above_valence_band_eV": {"HSE06": 1.03, "r2SCAN": 0.85, "r2SCAN_in_the_large_cell": 0.82}, "below_conduction_band_in_HSE06_eV": 0.12}], "levels_of_metastable_charges_between": [{"transition": "(-1/-2)", "above_valence_band_eV": {"HSE06": 0.8, "r2SCAN": 0.77}, "below_conduction_band_in_HSE06_eV": 0.34}], "parts_alone": {"Pt_Si": {"stable_charges_in_HSE06": [2, 1, 0, -1], "charge_transition_levels": [{"transition": "(+2/+1)", "above_valence_band_eV": {"HSE06": 0.05, "r2SCAN": -0.06, "r2SCAN_in_the_large_cell": -0.04}, "below_conduction_band_in_HSE06_eV": 1.09}, {"transition": "(+1/0)", "above_valence_band_eV": {"HSE06": 0.38, "r2SCAN": 0.27, "r2SCAN_in_the_large_cell": 0.26}, "below_conduction_band_in_HSE06_eV": 0.76}, {"transition": "(0/-1)", "above_valence_band_eV": {"HSE06": 0.84, "r2SCAN": 0.63, "r2SCAN_in_the_large_cell": 0.67}, "below_conduction_band_in_HSE06_eV": 0.3}]}, "S_Si": {"stable_charges_in_HSE06": [2, 1, 0], "charge_transition_levels": [{"transition": "(+2/+1)", "above_valence_band_eV": {"HSE06": 0.54, "r2SCAN": 0.22, "r2SCAN_in_the_large_cell": 0.22}, "below_conduction_band_in_HSE06_eV": 0.61}, {"transition": "(+1/0)", "above_valence_band_eV": {"HSE06": 0.91, "r2SCAN": 0.58, "r2SCAN_in_the_large_cell": 0.57}, "below_conduction_band_in_HSE06_eV": 0.24}]}}, "states": [{"method": "HSE06, with r²SCAN's change to the finer mesh in its energy", "charge": 2, "stable_for_fermi_levels_eV": [0.0, 0.28], "net_spin_μB": 0, "structure": "One S lies on a 4-fold site of Si, with 3 Si at 2.35 Å and 1 Pt at 2.46 Å. One Pt lies on a 4-fold site of Si, with 3 Si at 2.35 Å and 1 S at 2.46 Å. Those two atoms are 2.46 Å apart.", "energy_eV": {"HSE06": -12155.484}, "of_which_Kumagai_Oba_correction_eV": 0.477, "nearest_atoms": ["S -0.71 -0.71 0.71", "Pt 0.71 0.71 -0.71", "Si -1.99 -1.99 -0.78", "Si -1.99 0.78 1.99", "Si 2.18 2.18 0.39", "Si -0.39 2.18 -2.18", "Si 2.18 -0.39 -2.18", "Si 0.79 -1.99 1.99"]}, {"method": "HSE06, with r²SCAN's change to the finer mesh in its energy", "charge": 1, "stable_for_fermi_levels_eV": [0.28, 0.69], "net_spin_μB": 1, "structure": "One S lies on a 4-fold site of Si, with 3 Si at 2.33 Å and 1 Pt at 2.45 Å. One Pt lies on a 4-fold site of Si, with 3 Si at 2.33 to 2.35 Å and 1 S at 2.45 Å. Those two atoms are 2.45 Å apart. Its largest moments, in μB, are 0.25 on Pt and 0.19 on Si.", "energy_eV": {"HSE06": -12155.2}, "of_which_Kumagai_Oba_correction_eV": 0.144, "nearest_atoms": ["S 0.71 0.72 -0.69", "Pt -0.71 -0.72 0.69", "Si -2.08 0.40 2.20", "Si 0.41 -2.07 2.22", "Si 1.99 1.99 0.79", "Si -0.77 1.99 -1.98", "Si 1.99 -0.76 -1.98", "Si -2.17 -2.14 -0.47"]}, {"method": "HSE06, with r²SCAN's change to the finer mesh in its energy", "charge": 0, "stable_for_fermi_levels_eV": [0.69, 1.03], "net_spin_μB": 2, "structure": "One S lies on a 4-fold site of Si, with 3 Si at 2.31 to 2.32 Å and 1 Pt at 2.42 Å. One Pt lies on a 4-fold site of Si, with 3 Si at 2.32 to 2.33 Å and 1 S at 2.42 Å. Those two atoms are 2.42 Å apart. Its largest moments, in μB, are 0.50 on Pt, 0.20 on Si, 0.20 on Si and 0.19 on Si.", "energy_eV": {"HSE06": -12154.514}, "of_which_Kumagai_Oba_correction_eV": 0, "nearest_atoms": ["S 0.70 0.70 0.69", "Pt -0.70 -0.70 -0.69", "Si 1.96 1.96 -0.78", "Si -0.78 1.96 1.96", "Si 1.96 -0.78 1.96", "Si -2.14 -2.14 0.44", "Si -2.14 0.44 -2.13", "Si 0.44 -2.14 -2.13"], "next_state_found": {"method": "HSE06, with r²SCAN's change to the finer mesh in its energy", "higher_by_eV": {"HSE06": 0.03}, "net_spin_μB": 0, "structure": "One S lies on a 4-fold site of Si, with 3 Si at 2.31 to 2.33 Å and 1 Pt at 2.43 Å. One Pt lies on a 4-fold site of Si, with 3 Si at 2.31 to 2.33 Å and 1 S at 2.43 Å. Those two atoms are 2.43 Å apart."}}, {"method": "HSE06, with r²SCAN's change to the finer mesh in its energy", "charge": -1, "stable_for_fermi_levels_eV": null, "net_spin_μB": 1, "structure": "One S lies 0.69 Å from a 4-fold site of Si, with 3 Si at 2.21 to 2.64 Å and 1 Pt at 2.39 Å. One Pt lies 0.64 Å from a 4-fold site of Si, with 4 Si at 2.35 to 2.77 Å and 1 S at 2.39 Å. Those two atoms are 2.39 Å apart. Its largest moments, in μB, are 0.24 on Pt, 0.14 on Si and 0.14 on Si.", "energy_eV": {"HSE06": -12153.264}, "of_which_Kumagai_Oba_correction_eV": 0.052}, {"method": "HSE06, with r²SCAN's change to the finer mesh in its energy", "charge": -2, "stable_for_fermi_levels_eV": [1.03, 1.14], "net_spin_μB": 0, "structure": "One S lies between the sites, with 2 Si at 2.11 to 2.12 Å. One Pt lies 0.91 Å from a 4-fold site of Si, with 6 Si at 2.41 to 2.73 Å. A 4-fold site of Si is empty, 2.12 Å from the S and 1.44 Å from the Pt. Those two atoms are 3.40 Å apart. Of the host's other atoms, these have drawn apart: Si–Si from 2.36 to 3.74 Å.", "energy_eV": {"HSE06": -12152.463}, "of_which_Kumagai_Oba_correction_eV": 0.312, "nearest_atoms": ["S 1.36 1.17 0.31", "Pt -1.10 -1.00 -0.58", "Si -1.62 0.85 1.29", "Si 0.78 -1.54 1.33", "Si 0.46 0.58 -1.50", "Si 2.71 2.79 0.52", "Si -2.78 -0.21 -2.22", "Si -0.31 -2.68 -2.22", "Si -2.76 -2.67 0.24", "Si 3.90 1.20 1.76", "Si 2.31 -0.25 2.83", "Si 1.09 3.98 1.72", "Si -0.32 2.37 2.78"], "next_state_found": {"method": "HSE06", "higher_by_eV": {"HSE06": 0.51}, "net_spin_μB": 0, "structure": "One S lies 0.99 Å from a 4-fold site of Si, with 3 Si at 2.11 to 2.51 Å and 1 Pt at 2.41 Å. One Pt lies 0.96 Å from a 4-fold site of Si, with 5 Si at 2.36 to 2.65 Å and 1 S at 2.41 Å. Those two atoms are 2.41 Å apart."}}], "search": {"charges_tried": [-4, -3, -2, -1, 0, 1, 2, 3, 4], "r2SCAN_relaxations_in_the_small_cell": 491, "r2SCAN_relaxations_in_the_main_cell": 40, "HSE06_relaxations": 13}, "host_crystal": {"lattice": "relaxed in r²SCAN", "primitive_cell_Å": ["0.0000 2.7221 -2.7221", "-2.7221 -2.7221 0.0000", "0.0000 2.7221 2.7221"], "atoms_Å": ["Si -2.0415 0.6805 -2.0416", "Si -0.6805 2.0416 2.0416"], "static_permittivity_in_r2SCAN_xx_yy_zz": [11.7, 11.7, 11.7], "supercells": {"small": {"atoms": 64, "nearest_image_Å": 10.9}, "main": {"atoms": 216, "nearest_image_Å": 16.3, "matrix": [[-3, -6, -3], [-3, 0, 3], [-3, 0, -3]], "k_point": [0.23, -0.23, -0.25]}, "large": {"atoms": 512, "nearest_image_Å": 21.8}}}, "notes_on_the_results": {"notes_with_values_in_HSE06_unless_they_name_another_method": ["Pt_Si–S_Si(0) has another spin within 0.1 eV, so its spin is undecided.", "Pt_Si(0) has another spin within 0.1 eV, so its spin is undecided.", "Pt_Si(-1) has another spin within 0.1 eV, so its spin is undecided."]}, "run_times": ["search of many r²SCAN relaxations, four at a time, in the small cell, 13 runs (64 atoms): 615 to 1,126 s each on 16 vCPUs (AMD EPYC).", "r²SCAN relaxation, in the main cell, 44 runs: 70 to 629 s each on 8 vCPUs (AMD EPYC, Intel Xeon).", "HSE06 band edges, in the primitive cell (2 atoms): 7 s on 32 vCPUs (AMD EPYC).", "r²SCAN band edges, in the primitive cell, 2 runs (2 atoms): 6 to 14 s each on 32 vCPUs (AMD EPYC).", "HSE06 relaxation, in the main cell, 14 runs: 7 to 19 s each on one H100.", "r²SCAN single point, in the main cell on 2×2×2 k-points, 21 runs: 87 to 336 s each on 16 vCPUs (AMD EPYC, Intel Xeon).", "r²SCAN single point, in the main cell, 8 runs: 65 to 186 s each on 8 vCPUs (AMD EPYC).", "r²SCAN relaxation, in the large cell: 113 s on 32 vCPUs (AMD EPYC).", "r²SCAN relaxation, in the large cell, 4 runs: 10 to 20 s each on one H100."]}